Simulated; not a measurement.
{"series": "Guests put into the same voids of amorphous TiB₂, in which only the guest changes", "guest": "V", "host": "amorphous TiB₂", "what": "One extra V atom, put in turn into each cell's roomiest void and the roomiest that lies 4.5 Å or more from that, and the lowest way that was found out of the place in which it comes to rest. That can be the site of a host atom, which it has pushed away. These are single hops, often uphill or with neighbours moving too, and not a path across the film.", "method": "Plane-wave PAW DFT in our DFT code, in neutral cells at the host's own lattice, with a Gaussian smearing of 0.1 eV and no vibrational terms. r²SCAN relaxed the atoms to about 0.025 eV/Å, and ran climbing-image elastic bands to 0.06, at the one k-point (¼, ¼, ¼) and without the program's default test that a top has only one unstable direction. Its energies are single points with a search for lower electronic states, on a shifted 2×2×2 mesh, with a smooth cutoff centred on 510 eV, and are extrapolated to no smearing. PBEsol and RPBE have the same structures, scaled to the host's volume in that functional, with no relaxation or search of their own, so a very low barrier can come out negative. They start from r²SCAN's state, or for a foreign guest from V to Ni afresh, with a moment on it.", "search": "The learned potential PET-MAD-S 1.6 let the guest fall, up to six times, to any lower state that it found within 2 Å or behind a barrier under 0.3 eV. It then pulled it in up to 16 directions until it rested in a well 2 Å or more away, and relaxed up to six of those paths. r²SCAN ran up to four of the lowest. From r²SCAN's start, another learned potential then made bands to up to 32 points around the guest, and r²SCAN ran up to three of the lowest. Where r²SCAN met a lower start, both searches proposed again from there, for up to six rounds in all. r²SCAN's lowest band from the last start that moves the guest 1.8 Å or more is given, with any that ends in a well preferred. In 1 of the voids a like guest's result pointed to a much lower path or site, so its path, or its whole structure with this guest in its place, was tried too, with more rounds from any lower start. ", "definitions": "The solution energy is the cell's with the guest, less the host's and that of an atom of the guest's element. Where the host relaxed to a lower state once the guest was taken out, that state is the reference (host_settled_by_eV). The barrier is the path's top over its start, and the top over the element is the sum of those two. Any settling of the glass along the path counts in its top and end. An element's reference is its crystal, relaxed in each functional: body-centred cubic V. A rate is (kT/h) exp(−barrier/kT), with that prefactor assumed, for a guest that is already at the start. It ignores the hop back, and so is no rate of diffusion. Neighbours lie within 0.45 Å of the sum of the two covalent radii. Charges and volumes are Bader's, and are null where the program warned of unstable basins at or beside the guest, and for Be, whose charges proved erratic. Moments are Hirshfeld's, and in a host that is otherwise no magnet a small one on the cell alone may be an artefact. atoms_near lists those within 3.6 Å of the guest, by their x, y and z from it in Å. band is at the one k-point, and gives each image's distance of the guest from its start in Å, and its energy in eV. Of the other bands, an unfinished one was usually stopped as too high, so its top is no saddle, and one to no well ends under 0.05 eV below its top. band's_warnings are the program's own codes. estimated_change_at_a_relaxed_volume_eV comes from the pressures and the bulk modulus, and isn't included in any value.", "lab_check": "This missed its check. It rests on three loose measurements of Cu's activation energy, with a mark of 25% on average. The last probably includes the energy of solution, and our mean top over the element is 58% under it. We found no value that we could use for amorphous Ta–N, Ta–Si–N, Ti–Si–N, W–N or a carbide. In 32 scored cases in metallic glasses the same barrier was on average 53% off, and too low in all. So these single hops' barriers and rates shouldn't be taken for those of long-range diffusion. No solution energy was checked.", "known_errors": "Sites differ, so in nitrides and carbides a case's mean solution energy has a standard error of about 0.24 eV (34% of its typical size), and its mean barrier one of 0.23 eV (18%). In other hosts those are 0.16 eV (26%) and 0.18 eV (16%). A missed path leaves a barrier too high, and a missed site leaves a solution energy too high and usually its barrier too low. A settling of the glass that no run exposed counts as binding, and leaves a solution energy too low. The later rounds of the search lowered the first round's top by over 0.1 eV in 161 of 791 voids. In 5% of hops the motion across the top is chiefly the host's, so the barrier of the guest's own step may differ. In 15 cases, a search twice as hard from another seed moved 90 solution energies by a mean of 0.24 eV (31% of their mean size): 22 down and 14 up by over 0.1 eV, and at worst by 2.0. It moved 88 barriers by a mean of 0.29 eV (22% of their mean size): 22 down and 24 up by over 0.1 eV, and at worst by 2.5. It moved those 15 cases' mean barriers by a mean of 0.16 eV (12% of their mean size). Going from the one k-point to the mesh moved 1309 barriers of voids and vacancies by a mean of 0.05 eV (5% of their mean size), and a 3×3×3 mesh then moved 16 voids' barriers by a mean of 0.02 eV (1% of their mean size). VASP's r²SCAN, on the same structures, differed from 23 barriers by a mean of 0.005 eV (0.5% of their mean size). The test of a top's order left 13 voids' barriers unchanged, 12 of them in metallic glasses. Three more, in trial cells of nitrides, gave no comparison, as the repeat found a lower start. No larger cell was tried.", "the_host": {"cells": "3 periodic cells with no surface, chosen from four or five for a low energy and no strong Bragg peak, though so small a cell can be partly ordered or demixed. Learned potentials quenched them from the melt (NEP89, under 1 GPa, at about 100 and 500 K/ps). The learned PET-MAD-S 1.6 annealed each briefly and kept whichever of 450 or more local disturbances, swaps of unlike atoms among them, lowered it, and r²SCAN relaxed it to about zero stress. Such a glass can still settle further, and a deposited film can be more porous, less pure or crystalline.", "atoms_in_a_cell": {"B": 80, "Ti": 40}, "in_r²SCAN_without_spin": {"density_g_cm3": 4.17, "one_cell's_rough_bulk_modulus_GPa": 210, "states_at_the_Fermi_level_per_eV_and_atom": 0.28, "mean_Bader_charges_e": {"B": -0.72, "Ti": 1.43}}}, "over_the_voids": {"top_over_the_element_eV": {"count": 6, "mean": {"r²SCAN": 0.95, "PBEsol": 0.9, "RPBE": 0.97}, "r²SCAN's_range": [-1.09, 2.64], "r²SCAN's_standard_error": 0.56, "methods'_agreement_beyond_0.05_eV": {"on_each_member's_sign": {"agree": 6, "disagree": 0}, "on_each_pair's_order": {"agree": 15, "disagree": 0}}}}, "voids": [{"cell": 1, "doubts": ["Some of these results are doubtful; see the notes after them."], "host_settled_by_eV": {"r²SCAN": 1.93}, "in_r²SCAN": {"start's_distance_from_the_void_Å": 0.9, "at_the_start": {"neighbours": {"B": {"count": 9, "shortest_Å": 2.05, "mean_Å": 2.22}, "Ti": {"count": 7, "shortest_Å": 2.8, "mean_Å": 2.97}}, "charge_e": 1.15, "volume_Å³": 8.7, "moment_μB": 0.0, "atoms_near": "B 1.15 1.46 0.88; B -0.36 -2.00 -0.69; B 0.68 -0.95 -1.81; B -0.63 2.06 0.45; B -1.82 -1.29 0.09; B -1.12 1.46 -1.28; B -1.51 -0.48 1.65; B 0.24 0.74 -2.15; B 2.21 -0.02 0.85; Ti 0.42 0.23 2.76; Ti 1.89 -2.09 -0.25; Ti -2.78 0.87 0.28; Ti -1.73 -0.77 -2.27; Ti -0.65 -2.55 1.55; Ti 2.55 0.56 -1.64; Ti 0.83 2.83 -1.02; B -1.47 2.18 1.94; B 2.43 1.37 2.04"}, "host_atoms_displaced_over_1_Å_at_the_start": {"B": 4, "Ti": 1}, "rise_in_the_cell's_pressure_on_insertion_GPa": 1.13, "estimated_change_at_a_relaxed_volume_eV": {"solution_energy": 0.01, "barrier": -0.02}, "at_the_top": {"neighbours": {"B": {"count": 6, "shortest_Å": 1.99, "mean_Å": 2.33}, "Ti": {"count": 6, "shortest_Å": 2.38, "mean_Å": 2.94}}, "charge_e": 0.76, "volume_Å³": 11.5, "moment_μB": 0.0}, "moving_most_across_the_top": "the guest", "at_the_end": {"neighbours": {"B": {"count": 6, "shortest_Å": 2.02, "mean_Å": 2.35}, "Ti": {"count": 7, "shortest_Å": 2.4, "mean_Å": 3.03}}, "charge_e": 0.78, "volume_Å³": 11.8, "moment_μB": 1.1, "cell's_moment_μB": 1.4, "moment's_size_in_each_method_μB": {"r²SCAN": 1.1, "PBEsol": 0.0, "RPBE": 0.0}}, "jump_Å": 1.97, "neighbours_left_behind": 8, "other_atoms_that_moved_over_1_Å": ["B 2.1"], "band": [[0.0, 0.0], [0.1, 0.48], [0.3, 1.25], [0.9, 2.9], [1.3, 3.84], [1.6, 3.55], [1.8, 3.36], [1.9, 3.42], [2.0, 3.39]], "band's_warnings": ["neb_end_point"], "other_bands'_tops_eV": ["4.67", "5.35", "4.80 (unfinished)", "4.80 (unfinished)", "5.34 (unfinished)", "5.35 (unfinished)"], "moved_with_spin": true, "rise_in_the_cell's_pressure_from_start_to_top_GPa": 0.89}, "notes_on_the_results": {"doubts": ["The host settled by 1.9 eV around this guest, so its cell is no longer quite the one that other guests met."]}}, {"cell": 1, "took_the_site_of_a_host_atom": "B", "doubts": ["Some of these results are doubtful; see the notes after them."], "host_settled_by_eV": {"r²SCAN": 0.91}, "in_r²SCAN": {"start's_distance_from_the_void_Å": 1.2, "at_the_start": {"neighbours": {"B": {"count": 9, "shortest_Å": 2.11, "mean_Å": 2.42}, "Ti": {"count": 8, "shortest_Å": 2.74, "mean_Å": 3.07}}, "charge_e": 0.94, "volume_Å³": 11.2, "moment_μB": 0.0, "atoms_near": "B -1.82 0.30 1.02; B -0.23 -2.21 0.14; B 1.36 -1.77 -0.42; B -1.78 -1.34 0.66; B -0.69 1.26 1.88; B 2.34 -0.46 -0.17; B 2.20 1.05 -0.92; B -1.39 1.79 -1.47; Ti -0.27 0.35 -2.70; B -1.71 -1.92 -1.00; Ti 0.69 2.62 -0.92; Ti 1.71 -1.58 1.86; B 0.57 0.75 2.86; Ti 2.27 1.48 1.40; Ti -2.92 0.02 -0.90; Ti -1.13 -0.83 2.81; Ti -2.07 2.58 0.59; Ti 0.23 -2.74 -1.99; B -0.43 -3.14 1.56; B -2.39 1.05 2.41"}, "host_atoms_displaced_over_1_Å_at_the_start": {"B": 4, "Ti": 1}, "rise_in_the_cell's_pressure_on_insertion_GPa": 0.88, "estimated_change_at_a_relaxed_volume_eV": {"solution_energy": -0.03, "barrier": -0.05}, "at_the_top": {"neighbours": {"B": {"count": 7, "shortest_Å": 2.22, "mean_Å": 2.37}, "Ti": {"count": 8, "shortest_Å": 2.7, "mean_Å": 3.1}}, "charge_e": 0.88, "volume_Å³": 12.3, "moment_μB": 1.3, "cell's_moment_μB": 1.4, "moment's_size_in_each_method_μB": {"r²SCAN": 1.3, "PBEsol": 0.0, "RPBE": 0.2}, "atoms_near": "B -1.95 0.53 0.92; B -0.28 -2.20 0.17; B 1.33 -1.78 -0.41; B -1.87 -1.17 0.65; B 2.29 -0.47 -0.17; B 2.12 1.06 -0.92; Ti -0.20 0.32 -2.68; B -1.71 -1.89 -0.94; Ti 0.61 2.71 -0.91; Ti 2.16 1.47 1.44; Ti -1.14 -0.64 2.69; B 0.22 1.12 2.83; Ti 1.79 -1.72 1.81; Ti -3.03 -0.03 -0.90; B -1.31 2.05 -2.19; Ti 0.23 -2.74 -1.97; B 1.13 -0.24 3.28; B -0.34 -3.15 1.57; B -2.04 -1.23 -2.61; Ti -2.28 2.73 0.01; B 1.72 1.75 -2.62"}, "moving_most_across_the_top": "B, 4.1 Å from the guest", "at_the_end": {"neighbours": {"B": {"count": 7, "shortest_Å": 2.08, "mean_Å": 2.15}, "Ti": {"count": 7, "shortest_Å": 2.77, "mean_Å": 2.96}}, "charge_e": 1.05, "volume_Å³": 10.3, "moment_μB": 0.0}, "jump_Å": 2.58, "neighbours_left_behind": 11, "other_atoms_that_moved_over_1_Å": ["B 1.5", "Ti 1.4", "B 1.4", "B 1.1", "B 1.1", "B 1.1", "B 1.0"], "band": [[0.0, 0.0], [0.1, 0.51], [0.1, 0.5], [0.0, 0.6], [0.1, 0.13], [0.3, -0.5], [1.2, 0.01], [2.4, -0.36], [2.4, -0.39], [2.6, -0.85], [2.6, -1.67]], "other_bands'_tops_eV": ["3.35 (unfinished)", "3.97 (unfinished)", "4.96 (unfinished)"], "moved_with_spin": true, "rise_in_the_cell's_pressure_from_start_to_top_GPa": 0.7}, "notes_on_the_results": {"doubts": ["The motion across the top is chiefly that of other atoms, so the barrier of the hopping atom's own step may differ.", "The host settled by 0.9 eV around this guest, so its cell is no longer quite the one that other guests met."]}}, {"cell": 2, "top_over_the_element_eV": {"PBEsol": 0.66, "RPBE": 0.94}, "in_r²SCAN": {"start's_distance_from_the_void_Å": 1.1, "at_the_start": {"neighbours": {"B": {"count": 6, "shortest_Å": 2.04, "mean_Å": 2.31}, "Ti": {"count": 6, "shortest_Å": 2.59, "mean_Å": 2.96}}, "charge_e": 0.82, "volume_Å³": 12.0, "moment_μB": 1.0, "cell's_moment_μB": 1.2, "moment's_size_in_each_method_μB": {"r²SCAN": 1.0, "PBEsol": 0.0, "RPBE": 0.0}, "atoms_near": "B 1.69 0.39 -1.07; B -1.69 -0.24 1.30; B 2.00 0.91 0.51; B -0.38 0.02 2.38; B 0.66 0.04 -2.35; B -0.77 -2.37 -0.66; Ti -0.30 -2.11 1.46; Ti -2.10 1.74 -0.21; Ti -1.57 -0.72 -2.14; B 1.28 2.18 1.29; Ti 1.63 -1.96 -1.30; B -1.79 0.96 2.42; Ti -2.81 -1.67 0.15; B 3.26 0.81 -0.64; B 0.12 3.39 0.69; B -1.75 1.57 -2.58; Ti 1.89 2.85 -0.91"}, "host_atoms_displaced_over_1_Å_at_the_start": {"B": 7, "Ti": 1}, "rise_in_the_cell's_pressure_on_insertion_GPa": 0.43, "estimated_change_at_a_relaxed_volume_eV": {"solution_energy": 0.0, "barrier": 0.0}, "at_the_top": {"neighbours": {"B": {"count": 9, "shortest_Å": 2.19, "mean_Å": 2.39}, "Ti": {"count": 3, "shortest_Å": 2.44, "mean_Å": 2.61}}, "charge_e": 1.03, "volume_Å³": 10.1, "moment_μB": 1.3, "cell's_moment_μB": 1.5, "moment's_size_in_each_method_μB": {"r²SCAN": 1.3, "PBEsol": 0.3, "RPBE": 0.8}, "atoms_near": "B 1.57 -1.53 0.04; B -1.22 1.55 -1.08; B 0.70 -1.65 -1.43; B -1.76 0.00 -1.59; B -0.17 2.39 0.05; B 1.89 -0.58 1.37; Ti -2.31 0.21 0.77; B 0.42 1.89 -1.50; Ti 2.04 1.41 0.00; B 0.15 1.91 1.65; B 1.28 0.68 2.20; B -1.35 -1.62 1.87; Ti -1.56 -2.24 -0.99; B 1.57 0.94 -2.26; B -0.71 -1.04 -2.64; B 0.90 -0.58 -3.00; B 3.17 -0.74 0.23; B 1.05 3.33 -0.83"}, "moving_most_across_the_top": "the guest", "at_the_end": {"neighbours": {"B": {"count": 9, "shortest_Å": 2.09, "mean_Å": 2.24}, "Ti": {"count": 5, "shortest_Å": 2.61, "mean_Å": 2.82}}, "charge_e": 1.02, "volume_Å³": 9.6, "moment_μB": 0.0}, "jump_Å": 2.43, "neighbours_left_behind": 7, "other_atoms_that_moved_over_1_Å": ["Ti 1.5", "B 1.0"], "band": [[0.0, 0.0], [0.9, 0.24], [1.3, 0.55], [1.8, 1.05], [2.3, 0.4], [2.3, -0.12], [2.4, -0.51], [2.4, -0.8]], "other_bands'_tops_eV": ["1.26", "3.15 (unfinished)", "3.37 (unfinished)"], "moved_with_spin": true, "rise_in_the_cell's_pressure_from_start_to_top_GPa": -0.31}}, {"cell": 2, "doubts": ["Some of these results are doubtful; see the notes after them."], "top_over_the_element_eV": {"r²SCAN": 0.62, "PBEsol": 0.51, "RPBE": 0.63}, "host_settled_by_eV": {"r²SCAN": 0.54}, "in_r²SCAN": {"start's_distance_from_the_void_Å": 0.9, "at_the_start": {"neighbours": {"B": {"count": 10, "shortest_Å": 2.09, "mean_Å": 2.28}, "Ti": {"count": 6, "shortest_Å": 2.4, "mean_Å": 3.04}}, "charge_e": 1.07, "volume_Å³": 8.8, "moment_μB": 0.0, "atoms_near": "B -0.73 1.41 -1.37; B -0.18 1.18 1.73; B 2.10 -0.09 0.38; B 0.53 0.34 -2.05; B -0.74 2.09 0.30; B 1.84 0.92 -0.96; B 1.20 0.02 2.06; Ti 1.02 -2.03 0.76; B 0.33 -1.61 -1.76; B -1.26 -1.88 0.92; B -0.93 -2.25 -0.78; Ti -2.50 0.48 1.10; Ti 1.74 2.24 1.05; B -2.65 -1.61 -0.35; Ti -2.09 -0.26 -2.32; Ti 2.59 -1.44 -1.61; B 0.76 -1.76 2.95; Ti 0.79 3.17 -1.35; B 3.07 0.29 1.76; B 3.25 -1.35 0.75"}, "host_atoms_displaced_over_1_Å_at_the_start": {"B": 2}, "rise_in_the_cell's_pressure_on_insertion_GPa": 1.27, "estimated_change_at_a_relaxed_volume_eV": {"solution_energy": 0.04, "barrier": -0.01}, "at_the_top": {"neighbours": {"B": {"count": 9, "shortest_Å": 2.15, "mean_Å": 2.4}, "Ti": {"count": 5, "shortest_Å": 2.28, "mean_Å": 2.82}}, "charge_e": 0.9, "volume_Å³": 9.9, "moment_μB": 0.8, "cell's_moment_μB": 1.1, "moment's_size_in_each_method_μB": {"r²SCAN": 0.8, "PBEsol": 0.0, "RPBE": 0.0}, "atoms_near": "B 1.40 -1.48 0.67; B 0.35 2.12 -0.61; B -0.67 -1.53 -1.49; B 2.14 0.57 -0.32; Ti -0.49 -1.08 1.95; B 1.28 1.80 0.78; B -1.64 -1.67 -0.14; Ti -1.74 1.04 -1.45; B -2.16 0.95 0.99; Ti 1.60 -1.42 -1.63; B 1.78 -0.47 2.01; B 0.83 1.08 2.40; B -2.69 -0.67 0.71; Ti -0.02 -3.28 0.29; Ti -0.88 2.68 1.82; B 0.06 2.60 -2.14; B 2.76 0.46 -1.98; B -2.37 2.57 0.10"}, "moving_most_across_the_top": "B, 2.2 Å from the guest", "at_the_end": {"neighbours": {"B": {"count": 9, "shortest_Å": 2.1, "mean_Å": 2.36}, "Ti": {"count": 5, "shortest_Å": 2.25, "mean_Å": 2.83}}, "charge_e": 0.89, "volume_Å³": 9.6, "moment_μB": 0.3, "cell's_moment_μB": 0.4, "moment's_size_in_each_method_μB": {"r²SCAN": 0.3, "PBEsol": 0.0, "RPBE": 0.0}}, "jump_Å": 2.61, "neighbours_left_behind": 11, "other_atoms_that_moved_over_1_Å": [], "band": [[0.0, 0.0], [0.2, 0.32], [0.6, 0.7], [1.1, 1.27], [1.8, 1.35], [2.3, 1.43], [2.5, 1.64], [2.6, 1.5]], "other_bands'_tops_eV": ["2.27", "1.35 (to no well)", "2.27 (unfinished)", "2.65 (unfinished)"], "moved_with_spin": true, "rise_in_the_cell's_pressure_from_start_to_top_GPa": 1.03}, "notes_on_the_results": {"doubts": ["The host settled by 0.5 eV around this guest, so its cell is no longer quite the one that other guests met."]}}, {"cell": 3, "top_over_the_element_eV": {"r²SCAN": 2.64, "PBEsol": 2.71, "RPBE": 2.6}, "in_r²SCAN": {"start's_distance_from_the_void_Å": 1.2, "at_the_start": {"neighbours": {"B": {"count": 7, "shortest_Å": 2.07, "mean_Å": 2.32}, "Ti": {"count": 8, "shortest_Å": 2.43, "mean_Å": 3.02}}, "charge_e": 0.77, "volume_Å³": 10.8, "moment_μB": 0.0, "atoms_near": "B 1.69 -0.85 -0.84; B -1.53 1.37 -0.70; B -0.08 1.68 -1.45; B -1.06 -1.18 1.59; B 1.80 -1.36 0.73; Ti 1.68 0.89 1.51; B 0.65 -1.53 1.92; B -1.97 -1.67 0.20; Ti 0.08 -2.61 -0.19; Ti -1.33 -0.46 -2.28; Ti -2.52 0.40 0.99; B 0.87 -1.69 -2.18; Ti -0.80 3.16 0.44; B -2.91 0.79 -1.39; Ti 1.84 0.25 -2.86; Ti -0.13 0.03 3.45; B -0.33 2.40 2.53; B -2.00 -2.60 -1.26; Ti 2.12 2.59 -1.19"}, "host_atoms_displaced_over_1_Å_at_the_start": {"Ti": 1}, "rise_in_the_cell's_pressure_on_insertion_GPa": 2.94, "estimated_change_at_a_relaxed_volume_eV": {"solution_energy": -0.15, "barrier": -0.06}, "at_the_top": {"neighbours": {"B": {"count": 6, "shortest_Å": 1.96, "mean_Å": 2.26}, "Ti": {"count": 7, "shortest_Å": 2.23, "mean_Å": 2.94}}, "charge_e": 0.79, "volume_Å³": 10.3, "moment_μB": 0.6, "cell's_moment_μB": 1.0, "moment's_size_in_each_method_μB": {"r²SCAN": 0.5, "PBEsol": 0.0, "RPBE": 0.0}, "atoms_near": "B -0.14 1.95 0.17; B 1.76 -0.94 0.55; B -1.51 1.33 0.87; Ti -1.74 -1.04 -0.93; B 1.06 -1.87 -0.80; B 0.38 1.60 -1.61; Ti 2.16 -0.08 -1.61; Ti 1.15 0.49 2.39; B -0.58 -1.10 2.42; B -2.84 0.61 0.12; Ti 0.15 -2.71 1.07; B 0.21 0.44 -2.90; Ti 2.03 2.39 -0.05; B -1.94 -1.93 1.61; B -0.92 -3.03 -1.23; Ti -2.06 2.54 -0.97; Ti -2.47 0.05 2.47; B 2.43 -1.38 2.11; B -0.04 3.51 -0.06; B -2.06 -2.91 0.13"}, "moving_most_across_the_top": "the guest", "at_the_end": {"neighbours": {"B": {"count": 7, "shortest_Å": 2.11, "mean_Å": 2.31}, "Ti": {"count": 8, "shortest_Å": 2.31, "mean_Å": 2.95}}, "charge_e": 0.8, "volume_Å³": 10.5, "moment_μB": 0.0}, "jump_Å": 2.26, "neighbours_left_behind": 7, "other_atoms_that_moved_over_1_Å": ["Ti 1.5", "Ti 1.1"], "band": [[0.0, 0.0], [0.3, 0.34], [0.5, 0.77], [0.7, 0.98], [0.9, 1.25], [1.4, 1.84], [1.9, 1.25], [2.1, 0.66], [2.2, 0.21], [2.2, 0.19], [2.3, -0.02]], "other_bands'_tops_eV": ["1.84", "2.08 (unfinished)", "2.08 (unfinished)", "2.41 (unfinished)", "2.45 (unfinished)"], "moved_with_spin": false, "rise_in_the_cell's_pressure_from_start_to_top_GPa": 0.57}}, {"cell": 3, "took_the_site_of_a_host_atom": "B", "top_over_the_element_eV": {"r²SCAN": 2.36, "PBEsol": 2.36, "RPBE": 2.24}, "in_r²SCAN": {"start's_distance_from_the_void_Å": 0.7, "at_the_start": {"neighbours": {"B": {"count": 10, "shortest_Å": 2.11, "mean_Å": 2.31}, "Ti": {"count": 7, "shortest_Å": 2.67, "mean_Å": 2.97}}, "charge_e": 1.12, "volume_Å³": 8.9, "moment_μB": 0.0}, "host_atoms_displaced_over_1_Å_at_the_start": {"B": 1}, "rise_in_the_cell's_pressure_on_insertion_GPa": 2.52, "estimated_change_at_a_relaxed_volume_eV": {"solution_energy": -0.11, "barrier": -0.05}, "at_the_top": {"neighbours": {"B": {"count": 9, "shortest_Å": 2.04, "mean_Å": 2.36}, "Ti": {"count": 5, "shortest_Å": 2.77, "mean_Å": 3.01}}, "charge_e": 1.17, "volume_Å³": 9.8, "moment_μB": 0.0, "atoms_near": "B 1.08 -1.54 0.78; B 0.24 2.06 0.18; B -1.35 1.57 0.21; B -0.13 -0.77 -1.94; B -0.34 -1.71 1.66; B 1.08 0.46 -2.18; B 1.15 1.87 -1.24; B -1.49 -0.56 2.25; B -2.20 0.78 1.47; Ti -0.56 -2.65 -0.59; Ti -1.02 1.54 -2.15; B 0.98 1.93 1.91; B -2.77 -0.90 0.98; Ti 0.64 0.09 3.04; Ti 2.07 -1.66 -1.68; Ti -3.06 0.50 -0.75; B 2.47 0.99 2.11; B 1.03 -2.12 2.51; B -1.99 -2.21 1.83; B 3.36 0.76 0.61; B -2.01 2.83 -0.57; B 0.08 -2.25 -2.74"}, "moving_most_across_the_top": "the guest", "at_the_end": {"neighbours": {"B": {"count": 10, "shortest_Å": 2.03, "mean_Å": 2.34}, "Ti": {"count": 5, "shortest_Å": 2.57, "mean_Å": 2.96}}, "charge_e": 1.05, "volume_Å³": 9.5, "moment_μB": 0.0}, "jump_Å": 2.31, "neighbours_left_behind": 11, "other_atoms_that_moved_over_1_Å": ["Ti 2.1", "B 2.0", "Ti 1.4", "B 1.2"], "band": [[0.0, 0.0], [0.1, 0.54], [0.0, 0.96], [0.1, 0.7], [0.1, 0.87], [0.1, 1.17], [0.2, 1.58], [0.7, 2.38], [1.4, 3.32], [2.1, 2.76], [2.3, 2.66]], "other_bands'_tops_eV": ["5.55 (unfinished)", "5.82 (unfinished)", "6.02 (unfinished)"], "moved_with_spin": false, "rise_in_the_cell's_pressure_from_start_to_top_GPa": 0.57}}], "run_times": ["a search for paths on the learned potential PET-MAD-S 1.6 (121 atoms): 3,487 s on 16 vCPUs (Intel Xeon).", "r²SCAN relaxations and elastic bands in our DFT code, for a guest in a void, 16 runs (121 atoms): 42 to 138 s each on one H100.", "searches for saddles and their ends with a learned potential, and not DFT, 7 runs (121 atoms): 42 to 128 s each on one shared H100.", "a search for paths on the learned potential PET-MAD-S 1.6, 2 runs (121 atoms): 3,001 to 3,119 s each on 4 vCPUs (AMD EPYC).", "searches for lower electronic states, and single points in r²SCAN, PBEsol and RPBE, in our DFT code, 10 runs (120 to 121 atoms): 22 to 73 s each on one H100.", "r²SCAN relaxation of an element's crystal in our DFT code (1 atoms): 10 s on 8 vCPUs (AMD EPYC).", "PBEsol relaxation of an element's crystal in our DFT code (1 atoms): 8 s on 8 vCPUs (AMD EPYC).", "RPBE relaxation of an element's crystal in our DFT code (1 atoms): 8 s on 8 vCPUs (AMD EPYC).", "searches for lower electronic states, and single points in r²SCAN, PBEsol and RPBE, in our DFT code, 2 runs (120 atoms): 23 to 28 s each on one H200."]}